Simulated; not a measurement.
{"formula": "Al2SbAs", "space_group": "P-4m2", "property": "barrier to an ion's migration", "of": {"ion": "Al", "charge": 3, "mechanism": "vacancy", "path": "the easiest"}, "method": {"name": "HSE06 in a supercell, on paths from nudged elastic bands in the learned potential PET-MAD", "program": "The DFT code, with UPET 0.3.1 and ASE 3.30 for the paths", "known_error": "In our tests on 21 barriers of charged defects in insulators, nearly all of them vacancies, HSE06 missed the measured one by 0.16 eV on average and was too low in 17, where r²SCAN missed by 0.13 eV; none of those had a charge of over 2, for which supercells err more."}, "notes": ["The barrier is the least energy, above the lowest form of one isolated vacancy, at which the hops that were found join into an endless path. The energy to make the vacancy, its binding to other defects, and zero-point motion are left out.", "The potential's own values come from structures that the learned potential PET-MAD relaxed and DFT didn't. The potential was trained on r²SCAN, and has no notion of charge.", "HSE06 samples the supercell's whole zone with one special k-point.", "The limiting hop is that of DFT's path, and needn't be the one that sets the potential's own barrier.", "Fixed settings of the search for hops, unless a run says otherwise: BFGS relaxes the defect's forms to 0.015 eV/Å or for 150 steps, whichever comes first. A band starts with 5 to 9 images between its ends, and has springs of 1 eV/Å² and the improved tangent. FIRE moves it to 0.3 eV/Å or for 25 steps, and then, with its top image climbing and looser limits for the others, to 0.04 eV/Å or for 80 steps. A band that passes a resting place is split there. A top image that hasn't settled is then moved on its own, by BFGS. A hop is given up if its ends relax to other places, if over 0.12 eV/Å is left on its top image, or if an atom jumps over 2.2 Å between images. In a larger cell BFGS relaxes each form and saddle to 0.01 eV/Å or for 110 steps, with a saddle kept from moving along its band. Any band still running 120 minutes into the search is stopped, and so is any relaxation at 180 minutes.", "Fixed settings of DFT's correction of a hop: it takes up to 10 quasi-Newton steps, which start from the potential's force constants and move no atom over 0.2 Å. They end once the next is predicted to change the energy by under 0.02 eV, or 0.06 after the last that is allowed, and that change is added. A saddle whose first forces reach 0.15 eV/Å (rms) is also tested by a step off it, if any step is left. HSE06 takes its own such steps after the semilocal functional's, from that one's geometry and force constants wherever it has settled the cell.", "The values leave out spin–orbit coupling.", "The remaining notes are on the crystal's structure and ground state.", "Without spin–orbit coupling, a narrow gap in r²SCAN+rVV10 of a compound of Sb, Te, Hg or Tl can be too wide as well as too narrow.", "With spin–orbit coupling a gap in r²SCAN+rVV10 is usually too narrow, so it needn't be nearer the real one than the gap without."], "caution": "Some of these results are doubtful; see the notes after them.", "values": {"barrier_eV": 1.29, "path_crosses_the_crystal": "along a, or along a like direction in a separate row", "hops_calculated_in_DFT": [{"between": "two Al sites", "length_Å": 4.18, "direction": "along a", "saddle_above_the_lowest_form_eV": 1.29}, {"between": "two Al sites", "length_Å": 4.35, "direction": "along ⟨111⟩", "saddle_above_the_lowest_form_eV": 1.59}, {"between": "two Al sites", "length_Å": 4.02, "direction": "along ⟨111⟩", "saddle_above_the_lowest_form_eV": 1.83}, {"between": "two Al sites", "length_Å": 4.18, "direction": "along a", "saddle_above_the_lowest_form_eV": 2.23}], "neighbours_of_the_moving_ion": {"at_the_limiting_saddle": "1 As at 2.37 Å and 4 Sb at 2.78 to 3.01 Å", "nearest_other_atom_there": "Al at 3.40 Å", "nearest_As_there_had_they_not_moved": "2.10 Å", "nearest_As_when_it_is_on_its_lattice_site": "2 at 2.50 Å"}, "by_the_learned_potential_alone": {"barrier_without_size_correction_eV": 1.44, "energies_along_the_limiting_hop_without_size_correction_eV": [0.0, 0.16, 0.68, 1.37, 1.62, 1.62, 1.64, 1.49, 0.91, 0.25, 0.0], "limiting_hop_bows_by_Å": 0.8}}, "structure": {"cell": {"a": 4.177, "c": 5.92}, "sites": [["Al", "2g", 0, 0.5, 0.2692], ["Sb", "1a", 0, 0, 0], ["As", "1c", 0.5, 0.5, 0.5]], "relaxed_in": "r²SCAN+rVV10", "starting_structure": "an ordered model of a disordered alloy, made by putting other elements into a structure from the Materials Project or the Crystallography Open Database and relaxing it with the learned potential PET-OMat"}, "ground_state": {"method": "r²SCAN+rVV10", "program": "dft", "energy_above_hull_meV_per_atom": 37, "magnetic_order": "none"}, "notes_on_the_results": {"notes": ["The supercell has 64 atoms and repeats every 11.8 Å, with the crystal's lattice held. The vacancy is made by removing Al³⁺, against a uniform background charge, so no polaron goes with it. A real vacancy may take a lower charge than that. The lattice is r²SCAN+rVV10's, and HSE06's own could give another barrier. Nothing is added to HSE06 for the dispersion forces that the ground state's method has. The potential has no notion of charge, so its own energies may be those of another charge.", "The barrier isn't corrected for the strain between the defect and its periodic copies, which is often worth 0.1 eV. The potential's correction, from a cell of 256 atoms (20.5 Å), wasn't applied, since the potential is too far from HSE06 here. By a sum over point charges, the charge's interaction with its copies makes the barrier too high by about 0.9 eV divided by the static permittivity, which wasn't calculated.", "For comparison, r²SCAN+rVV10 by the DFT code puts the limiting saddle 1.28 eV above the same form of the vacancy, in the same supercell, where HSE06 has 1.29.", "On the vacancy as r²SCAN+rVV10 had relaxed it, HSE06 found forces of 0.08 eV/Å (rms), and took 1 step, which moved atoms by up to 0.03 Å. On the saddle as r²SCAN+rVV10 had relaxed it, HSE06 found forces of 0.03 eV/Å (rms), so small that the gain from relaxing was only estimated.", "HSE06's barrier was sought only for the easiest path. In the semilocal functional, the easiest path takes 1.28 eV, and joining hops into one network in all three directions takes 1.84 eV with a size correction, by a calculation that rests partly on structures which only the potential relaxed.", "In the supercell the potential has 1.44 eV for the saddle that limits its own easiest path, and on the same structures, with no atom moved, a second potential, PET-OMat, has 1.30 eV.", "The search follows a limited number of forms and hops, and can miss a lower path. Of 6 candidate hops, 5 were followed to a saddle."]}, "run_times": {"this_property": ["HSE06 single point, 7 runs: from 7 s (4 atoms, 64 k-points) to 78 s (63 atoms, 1 k-point, charged cell) on 16 vCPUs (AMD EPYC), summing to 7.0 min.", "The learned potential PET-MAD, relaxations and nudged elastic bands for a vacancy's hops (63 atoms, at least 5 paths, minima and saddles relaxed again with 255 atoms): 5.0 min on 16 vCPUs (AMD EPYC).", "The learned potential PET-MAD, finite-difference Hessian to precondition DFT's steps, 5 runs (63 atoms): 35 to 44 s each on 4 vCPUs (Intel Xeon), summing to 3.3 min.", "r²SCAN+rVV10 single point, 20 runs (63 atoms, 1 k-point, charged cell): 14 to 29 s each on 4 vCPUs (AMD EPYC), summing to 7.9 min.", "Together these used 3.9 vCPU-hours."]}}